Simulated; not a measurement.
{"formula": "Ba2Au2BiAs", "space_group": "P-6m2", "property": "plasma frequency and Fermi velocity", "method": {"name": "r²SCAN+rVV10", "program": "The DFT code and BoltzTraP2 26.3.1", "known_error": "In our tests on 28 metals, its plasma frequencies missed the measured ones by 13% in the median and were mostly too high, most of all in the magnets Fe and FeSn, at 1.7 and 2.6 times the measured."}, "caution": "Some of these results are doubtful; see the notes after them.", "values": {"plasma_frequency_eV": null, "rms_fermi_velocity_1e5_m_per_s": null, "resistivity_times_mean_free_path_1e-16_ohm_m2": null}, "structure": {"cell": {"a": 4.75, "c": 9.14}, "sites": [["Ba", "2g", 0, 0, 0.2364], ["Au", "1c", "1/3", "2/3", 0], ["Au", "1f", "2/3", "1/3", 0.5], ["Bi", "1d", "1/3", "2/3", 0.5], ["As", "1e", "2/3", "1/3", 0]], "relaxed_in": "r²SCAN+rVV10", "starting_structure": "a calculated one from the Open Quantum Materials Database"}, "ground_state": {"method": "r²SCAN+rVV10", "program": "dft", "energy_above_hull_meV_per_atom": 34, "magnetic_order": "none"}, "notes_on_the_results": {"notes": ["The sums over the Fermi surface are at 300 K, without spin–orbit coupling. The plasma frequency is Drude's, unscreened. All electrons are taken to have one mean free path λ, which isn't calculated. Correlations that make electrons heavier are left out. The figures below failed a check, so they are only a guide, and aren't given as values.", "The plasma frequency is 1.24 eV in the ab plane and 0.12 along c, with a root mean square of 1.02. The root-mean-square velocity is 4.47 × 10⁵ m/s. On their own k-mesh, these sums have 0.059 states per eV and atom at the Fermi level.", "The resistivity times λ is 159 × 10⁻¹⁶ Ω m² in the ab plane and 9900 along c, with a harmonic mean of 237. A product of over 999 isn't given as a value, since it is only rough, and the k-mesh's noise can make it far too low.", "These figures aren't settled: between the two densest k-meshes that were used, the lowest, the middle and the highest plasma frequency differ by 0.01, 0.14 and 0.14 eV, and their root mean square by 11%.", "A plasma frequency under 0.2 eV may be mostly the k-mesh's noise.", "These figures fail our check of the slopes at some points, where the interpolated ones are about 9% too shallow.", "The remaining notes are on the crystal's structure and ground state.", "The ground state's bands, in r²SCAN+rVV10, touch or overlap only slightly, and that functional can close a real gap.", "Spin–orbit coupling takes the ground state's density of states at the Fermi level from 0.06 to 0.10 per eV per atom."]}, "run_times": {"this_property": ["r²SCAN+rVV10 single point with band energies, 2 runs (6 atoms, 196 k-points): 19 s (bands at 42 k-points) and 19 s (bands at 120 k-points) on 4 vCPUs (AMD EPYC).", "r²SCAN+rVV10 single point with band energies, 16 runs (6 atoms, 196 k-points): from 11 s (bands at 240 k-points) to 52 s (bands at 2,239 k-points) on 16 vCPUs (AMD EPYC), summing to 7.6 min.", "BoltzTraP2, band interpolation and Boltzmann transport, 5 runs (6 atoms, 3 bands): from 3 s (120 irreducible k-points) to 29 s (1,540 irreducible k-points) on 4 vCPUs (AMD EPYC), summing to 47 s.", "BoltzTraP2, band interpolation and Boltzmann transport, 2 runs (6 atoms, 3 bands): 78 s (4,065 irreducible k-points) and 15 min (11,193 irreducible k-points) on 32 vCPUs (AMD EPYC).", "Together these used 11 vCPU-hours."]}}